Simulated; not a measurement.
{"material": "amorphous Hf₅₅Al₃₇Ti₈ oxide", "family": "amorphous high-κ oxides", "design": {"base": "Hf", "second": "Al", "second_percent": 37, "third": "Ti", "third_percent": 8, "fourth": null, "fourth_percent": 0, "nitrogen": 0}, "nominal_atomic_percent": {"Al": 13.14, "Hf": 19.54, "O": 64.48, "Ti": 2.84}, "method": "One cell of this glass, which learned potentials quenched from the melt and DFT then relaxed. One cell's values scatter about the glass's. Springs kept the hot anions from pairing. So fast a quench leaves more disorder than a real glass has, and the composition may really crystallise or unmix. VASP then calculated the cells in r²SCAN+rVV10 at one k-point, without spin. A cell counts as relaxed if no force is over 0.15 eV/Å. A learned potential proposes how the ions follow a strain or a field, and directions in which it slides are pinned. That can leave one cell's modulus a fifth too high. The moduli are Voigt's averages, an upper bound. Neighbours are counted within 1.32 times the cation's usual distance to its three nearest anions, and their means are over the cations. The mean bond length averages each kind of bond's median. The formation energy is from the elements' crystals and molecules, whose runs had their own cutoff and k-meshes, with no correction. The electrons' responses are plain r²SCAN's. The spectrum is of independent electrons on a finer mesh, with the empty bands raised by HSE06's shift. Tauc's line is fitted where α is 30,000 to 200,000 per cm, and no gap is given where it ends well below the cells' lowest transitions. The index is at 633 nm, from ε∞ in a finite field, with that spectrum's dispersion.", "check_against_measurements": {"summary": "Against measurements on dense films and bulk glasses of oxides and oxynitrides, this method's mean error, and its root-mean-square error in a change, were: density 1% low and 5% (45 cases); Young's modulus 18% low and 21% (29 cases); index 1% high and 3% (34 cases); dielectric constant κ 3% low and 37% (76 cases); Tauc gap 13% low and 23% (31 cases, and 1 with no value). Over amorphous materials of all sorts, they were 1% high and 2% for 50 bond lengths, and 1% high and 13% for 53 coordination numbers. No formation energy or thermal conductivity was compared.", "properties": {"density": {"bar": "met", "least_change_taken_as_resolved": "12%"}, "Young's modulus": {"bar": "missed, with an error in a change of 21% (23% among films), against a bar of 11% and 64% for predicting no change", "least_change_taken_as_resolved": "26%"}, "refractive index": {"bar": "missed, with an error in a change of 4.1% among films, against a bar of 3.5% and 19% for predicting no change", "least_change_taken_as_resolved": "7%"}, "dielectric constant κ": {"bar": "missed, with an error in a change of 37% (45% among films), against a bar of 15% and 90% for predicting no change", "least_change_taken_as_resolved": "57%"}, "Tauc gap": {"bar": "missed, with an error in a change of 23%, against a bar of 9% and 39% for predicting no change", "least_change_taken_as_resolved": "26%"}, "mean bond length": {"bar": "missed, with an error in a change of 2.7% among films, against a bar of 2% and 22% for predicting no change", "least_change_taken_as_resolved": "4%"}, "mean coordination number": {"bar": "missed, with an error in a change of 13% (15% among films), against a bar of 10% and 69% for predicting no change", "least_change_taken_as_resolved": "17%"}}}, "atoms_in_the_cell": {"Al": 14, "Hf": 20, "O": 67, "Ti": 3}, "density_g_per_cm3": 7.355, "youngs_modulus_gpa": 171.44, "mean_coordination": 5.838, "mean_bond_length_angstrom": 2.007, "formation_energy_ev_per_atom": -3.531, "bulk_modulus_gpa": 159.919, "shear_modulus_gpa": 64.874, "failures": [], "structure_from_the_learned_potential": {"cubic_cell_side_angstrom": 10.544, "positions_angstrom": {"Al": [[1.474, 4.404, 0.498], [8.472, 8.026, 9.044], [3.509, 7.745, 7.605], [0.841, 6.169, 9.112], [4.02, 4.999, 9.24], [5.552, 4.396, 1.003], [7.763, 2.197, 1.117], [0.776, 4.937, 6.006], [1.82, 7.289, 1.383], [7.395, 7.291, 5.743], [0.122, 3.092, 8.451], [7.962, 10.205, 6.747], [8.586, 4.627, 7.117], [2.687, 0.752, 3.463]], "Hf": [[5.624, 4.936, 6.85], [2.754, 4.366, 3.283], [7.08, 2.807, 8.79], [5.797, 6.062, 3.54], [0.238, 1.738, 1.518], [4.709, 9.246, 1.845], [8.742, 5.478, 1.064], [0.192, 8.025, 6.919], [7.928, 9.139, 1.716], [3.036, 2.29, 8.982], [5.317, 10.424, 8.706], [3.281, 2.424, 5.971], [8.882, 3.687, 3.872], [2.471, 7.876, 4.508], [5.23, 9.553, 4.781], [5.67, 2.61, 3.913], [9.715, 7.348, 3.747], [1.999, 9.487, 9.892], [0.683, 0.496, 6.534], [6.013, 6.968, 9.857]], "O": [[8.276, 1.518, 10.052], [4.672, 5.758, 0.208], [4.861, 7.851, 3.354], [1.595, 2.27, 7.428], [9.143, 7.747, 5.716], [3.088, 0.682, 10.173], [9.909, 7.081, 8.499], [0.795, 6.602, 5.345], [3.751, 8.992, 8.833], [9.291, 0.3, 5.717], [0.334, 0.232, 10.489], [1.872, 7.126, 7.733], [1.061, 9.745, 8.078], [7.596, 6.075, 7.072], [9.62, 4.334, 5.678], [9.629, 5.383, 3.069], [5.052, 0.968, 5.08], [3.343, 9.64, 3.77], [3.02, 8.585, 1.037], [5.566, 10.421, 0.218], [3.991, 3.282, 0.211], [10.496, 5.274, 0.044], [6.972, 0.702, 7.759], [6.097, 2.138, 1.893], [7.609, 1.837, 4.167], [4.76, 4.346, 2.68], [8.962, 3.732, 8.59], [2.191, 5.608, 1.697], [1.32, 0.503, 2.417], [7.024, 3.599, 0.192], [7.572, 7.029, 3.959], [1.085, 9.204, 5.529], [6.849, 9.071, 5.938], [9.007, 7.411, 1.73], [5.314, 1.847, 9.34], [7.13, 3.536, 6.858], [3.938, 0.643, 2.057], [3.836, 1.035, 7.52], [6.558, 8.564, 8.725], [5.912, 4.601, 8.859], [6.778, 5.552, 1.754], [3.472, 2.415, 3.737], [8.654, 0.712, 1.849], [1.16, 7.653, 10.32], [7.906, 6.534, 9.963], [1.074, 2.832, 9.994], [9.966, 1.397, 8.028], [10.128, 1.981, 3.67], [0.537, 4.767, 7.745], [6.209, 8.121, 0.973], [6.369, 9.893, 3.053], [2.003, 1.054, 5.155], [4.795, 3.724, 5.42], [3.865, 8.442, 6.03], [1.923, 3.926, 5.173], [3.277, 6.069, 4.192], [9.039, 9.37, 7.883], [6.982, 4.249, 4.08], [3.792, 3.817, 7.777], [1.413, 3.315, 1.965], [4.553, 6.442, 8.163], [2.309, 5.164, 9.631], [1.107, 7.768, 2.942], [5.728, 6.47, 5.546], [8.618, 9.278, 10.342], [9.012, 3.319, 1.752], [9.124, 9.327, 3.402]], "Ti": [[8.931, 0.633, 3.852], [9.422, 0.221, 9.391], [4.709, 1.523, 0.715]]}}, "structure_relaxed_by_dft": {"cubic_cell_side_angstrom": 10.524, "positions_angstrom": {"Al": [[1.473, 4.386, 0.508], [8.453, 8.001, 9.016], [3.501, 7.732, 7.592], [0.84, 6.138, 9.091], [4.015, 4.985, 9.224], [5.527, 4.395, 0.995], [7.741, 2.187, 1.125], [0.779, 4.922, 6.0], [1.806, 7.272, 1.372], [7.373, 7.286, 5.72], [0.119, 3.075, 8.435], [7.958, 10.195, 6.74], [8.559, 4.618, 7.106], [2.669, 0.774, 3.439]], "Hf": [[5.602, 4.944, 6.835], [2.753, 4.346, 3.282], [7.053, 2.797, 8.774], [5.767, 6.062, 3.523], [0.229, 1.74, 1.492], [4.685, 9.242, 1.847], [8.727, 5.47, 1.072], [0.21, 7.995, 6.902], [7.906, 9.106, 1.721], [3.025, 2.292, 8.968], [5.291, 10.396, 8.682], [3.299, 2.406, 5.961], [8.871, 3.67, 3.872], [2.501, 7.874, 4.475], [5.223, 9.558, 4.787], [5.679, 2.624, 3.917], [9.708, 7.341, 3.741], [1.982, 9.475, 9.881], [0.694, 0.488, 6.515], [6.008, 6.935, 9.838]], "O": [[8.253, 1.519, 10.039], [4.642, 5.764, 0.212], [4.794, 7.851, 3.365], [1.593, 2.26, 7.424], [9.127, 7.702, 5.699], [3.088, 0.672, 10.138], [9.89, 7.058, 8.474], [0.82, 6.585, 5.336], [3.748, 8.96, 8.834], [9.277, 0.306, 5.711], [0.322, 0.228, 10.453], [1.876, 7.089, 7.721], [1.086, 9.705, 8.049], [7.568, 6.066, 7.055], [9.602, 4.321, 5.675], [9.605, 5.376, 3.075], [5.052, 0.996, 5.1], [3.354, 9.665, 3.766], [2.999, 8.572, 1.043], [5.563, 10.406, 0.216], [3.993, 3.286, 0.205], [10.476, 5.252, 0.045], [6.965, 0.702, 7.76], [6.091, 2.114, 1.911], [7.604, 1.842, 4.163], [4.757, 4.333, 2.666], [8.941, 3.71, 8.572], [2.182, 5.596, 1.698], [1.305, 0.497, 2.395], [6.992, 3.576, 0.202], [7.531, 7.061, 3.921], [1.081, 9.187, 5.499], [6.844, 9.065, 5.935], [9.006, 7.402, 1.726], [5.284, 1.843, 9.308], [7.102, 3.529, 6.844], [3.908, 0.656, 2.028], [3.814, 1.009, 7.51], [6.548, 8.533, 8.7], [5.909, 4.614, 8.855], [6.761, 5.553, 1.732], [3.481, 2.408, 3.726], [8.629, 0.707, 1.851], [1.154, 7.626, 10.286], [7.908, 6.519, 9.95], [1.054, 2.809, 9.997], [9.948, 1.384, 8.009], [10.122, 1.98, 3.665], [0.539, 4.746, 7.737], [6.186, 8.102, 0.986], [6.341, 9.872, 3.056], [2.005, 1.064, 5.136], [4.776, 3.746, 5.394], [3.86, 8.441, 6.026], [1.923, 3.914, 5.165], [3.292, 6.047, 4.177], [9.029, 9.348, 7.867], [6.977, 4.262, 4.067], [3.807, 3.805, 7.753], [1.42, 3.298, 1.97], [4.543, 6.426, 8.138], [2.304, 5.115, 9.608], [1.111, 7.76, 2.932], [5.713, 6.472, 5.526], [8.596, 9.251, 10.324], [8.996, 3.309, 1.751], [9.105, 9.314, 3.405]], "Ti": [[8.93, 0.63, 3.846], [9.379, 0.215, 9.373], [4.716, 1.522, 0.709]]}}, "run_times": ["melt and quench on the learned potential PET-MAD-S 1.6 (with VASP's single points, to correct its pressure), 6 runs (96 to 104 atoms): 3,521 to 10,667 s each on 4 vCPUs (AMD EPYC, Intel Xeon).", "r²SCAN+rVV10 relaxation in VASP, 6 runs (96 to 104 atoms): 242 to 838 s each on 16 vCPUs (AMD EPYC, Intel Xeon).", "r²SCAN response to a field in VASP, 4 runs (96 to 104 atoms): 726 to 2,524 s each on 16 vCPUs (AMD EPYC, Intel Xeon).", "r²SCAN+rVV10 force constants in VASP, 4 runs (96 to 104 atoms): 687 to 1,705 s each on 16 vCPUs (AMD EPYC).", "r²SCAN+rVV10 elastic constants in VASP, 6 runs (96 to 104 atoms): 834 to 2,038 s each on 16 vCPUs (AMD EPYC, Intel Xeon).", "HSE06 levels in VASP, 4 runs (96 to 104 atoms): 218 to 270 s each on 16 vCPUs (AMD EPYC).", "r²SCAN optical spectrum in VASP, 4 runs (96 to 104 atoms): 570 to 811 s each on 16 vCPUs (AMD EPYC, Intel Xeon)."]}